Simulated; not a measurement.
{"formula": "Cs3NiF7", "space_group": "P4/mbm", "property": "effective masses", "method": {"name": "r²SCAN+U without spin–orbit coupling or phonons, as the bare bands' conductivity masses, averaged over each edge's carriers at 300 K", "program": "The DFT code and BoltzTraP2 26.3.1", "known_error": "We have no test on bands as narrow as its electrons', whose masses depend strongly on the functional and the U, and whose real carriers often hop as small polarons."}, "notes": ["A carrier's mass is the harmonic mean over directions.", "The distance to the next band is the least at one k-point, among the states within 0.1 eV of the edge.", "A density-of-states mass gives the effective density of states at 300 K, and can lie under the conductivity mass where a band isn't parabolic.", "Values are capped at 50 mₑ. A heavier mass is only rough, and the interpolation's noise can make it far too light.", "The remaining notes are on the crystal's structure and ground state.", "In a compound of low-spin Fe, Co or Ni without moments, the gap in r²SCAN+U can be too wide as well as too narrow."], "caution": "Some of these results are doubtful; see the notes after them.", "structure": {"cell": {"a": 8.281, "c": 6.197}, "sites": [["Cs", "2a", 0, 0, 0], ["Cs", "4h", 0.1915, 0.6915, 0.5], ["Ni", "2d", 0, 0.5, 0], ["F", "2b", 0, 0, 0.5], ["F", "4g", 0.1519, 0.6519, 0], ["F", "8k", 0.3927, 0.8927, 0.2039]], "relaxed_in": "r²SCAN+U (U = 2.4 eV on Ni)", "starting_structure": "a measured one from the Crystallography Open Database"}, "values": {"electron_mass_mₑ": "over 50", "electron_masses_by_direction_mₑ": {"in the ab plane": "over 50", "along c": "over 50"}, "electron_density_of_states_mass_mₑ": 32, "effective_density_of_conduction_states_at_300_K_per_cm3": 4.5e+21, "conduction_bottom_at": "Z", "distance_to_the_next_conduction_band_eV": 0.0, "hole_mass_mₑ": 3.0, "hole_masses_by_direction_mₑ": {"in the ab plane": 2.0, "along c": 36}, "hole_density_of_states_mass_mₑ": 16, "effective_density_of_valence_states_at_300_K_per_cm3": 1.6e+21, "valence_top_at": "Γ", "distance_to_the_next_valence_band_eV": 0.0}, "ground_state": {"method": "r²SCAN+U", "program": "dft", "energy_above_hull_meV_per_atom": 0, "magnetic_order": "none"}, "notes_on_the_results": {"notes": ["Electrons, whose edge lies at Z: 73 mₑ in the ab plane and 280 along c, with a harmonic mean of 96. Their density-of-states mass, with all bands and valleys, is 31.6 mₑ. At the edge's own wavevector, the next band lies 0.02 eV higher. Among the states within 0.1 eV of the edge, that vertical distance falls to zero.", "The valence band comes within 0.02 eV of its top at Z too.", "Two bands meet at the valence top, to within 5 meV.", "The gap of these bands, 1.29 eV, is well under HSE06's with spin–orbit coupling, 2.76, but HSE06 can overstate the gaps of such compounds, so either may be the nearer."]}, "run_times": {"this_property": ["r²SCAN+U single point with band energies, 6 runs (22 atoms, 96 k-points): from 8 s (bands at 24 k-points) to 38 s (bands at 320 k-points) on 16 vCPUs, summing to 2.5 min.", "BoltzTraP2, band interpolation and Boltzmann transport (22 atoms, 10 bands, 667 irreducible k-points): 21 s on 4 vCPUs (AMD EPYC).", "Together these used 42 vCPU-minutes."]}}